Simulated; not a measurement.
{"formula": "VMoSe4", "space_group": "P-6m2", "property": "Bader charges", "method": {"name": "r²SCAN+rVV10, with Bader's analysis of the density", "program": "our DFT code", "known_error": "In our tests on over 100 crystals, our DFT code's and VASP's mean charges of an element differed by 0.01 e in the median, and by about 0.3 e at most, in perchlorates, where our DFT code's match a calculation with all the electrons."}, "notes": ["Sites are numbered by element in the order of the structure's list, and are given only where an element's atoms differ by 0.05 e or more.", "A Bader charge is not an oxidation state: in a salt it's usually smaller, and in an alloy it also counts how the atoms share the space.", "Our own script averages the atoms' charges, and gives any maximum of the density on a bond between two like atoms of a non-metal or metalloid to those atoms.", "The remaining notes are on the crystal's structure and ground state.", "r²SCAN+rVV10 can choose the wrong magnetic order, or give one to a crystal that really has none."], "caution": "The crystal's structure or ground state is in some doubt; see the notes after the results.", "values": {"mean_charges_e": {"V": 1.36, "Mo": 1.07, "Se": -0.61}, "charges_of_unlike_sites_e": {"Se1": -0.53, "Se2": -0.68}, "mean_basin_volumes_Å3": {"V": 9.8, "Mo": 13.9, "Se": 25.0}}, "structure": {"cell": {"a": 3.318, "c": 12.968}, "sites": [["V", "1a", 0, 0, 0], ["Mo", "1d", "1/3", "2/3", 0.5], ["Se", "2g", 0, 0, 0.3725], ["Se", "2h", "1/3", "2/3", 0.1223]], "relaxed_in": "r²SCAN+rVV10", "starting_structure": "a calculated one from the Open Quantum Materials Database"}, "ground_state": {"method": "r²SCAN+rVV10", "program": "our DFT code", "energy_above_hull_meV_per_atom": 3, "magnetic_order": "ferromagnetic", "kind_of_order_is_decided_in_this_method": false}, "notes_on_the_results": {"notes": ["The remaining notes are on the crystal's structure and ground state.", "The magnetic order is undecided, since the lowest states are too close to rank with confidence.", "Calculated moments can open a gap as narrow as this crystal's in one that is really a metal, as r²SCAN's do in TaSe₂, though a real gap may also be wider."]}, "run_times": {"this_property": ["Our DFT code, r²SCAN+rVV10 single point with Bader charges (6 atoms, 484 k-points, spin-polarised): 71 s on 4 vCPUs (AMD EPYC)."]}}